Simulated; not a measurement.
{"formula": "AsPO4", "space_group": "P2_1/m", "property": "orbital make-up of the electronic states", "method": {"name": "r²SCAN+rVV10, with Löwdin's projections of the states", "program": "our DFT code", "known_error": "In our tests on 61 crystals, our DFT code and VASP agreed within 0.05 eV on a centre and 1 point on a share nine times in ten, but another choice of orbitals often changes a share by 10 to 60% of itself, and typically moves a centre by 0.1 eV, or by 0.3 for an early metal's d and 0.7 for a metal's p."}, "notes": ["Our DFT code projects the states on free atoms' orbitals, made orthogonal by Löwdin's method, and our own script averages over energy, so counts and shares are approximate.", "A shell's centre is the mean energy of the middle 80% of its filled states, over all its element's atoms, and its marks are the means around their 10% and 90% points. Its count includes its share of the bonds, so a formally empty shell has one too.", "What a shell has below the lowest energy that is counted, as in the 2s bands of N, O and F, is left out, so its count can be short.", "Energies are from the valence-band top, and states are counted down to −12 eV, or −17 for As 4s. A shell may have gaps between its marks, so its centre is a mean and needn't be a level. Weight in a distant band can pull a mark far out, and the centre too.", "The shares of the highest filled and the lowest empty state are means over any states that are degenerate with them. Those within 0.3 eV can differ, since a flatter band nearby can outweigh that state.", "The rest of the states lies in shells that aren't named, such as most elements' outer s, or in no orbital, as between the atoms.", "The remaining notes are on the crystal's structure and ground state.", "The gap in r²SCAN+rVV10 is typically 20 to 30% too narrow, by our tests."], "values": {"filled_shells": {"As 4s": {"electrons_per_atom": 1.6, "centre_eV": -6.94, "lower_mark_eV": -11.7, "upper_mark_eV": -0.6}, "As 4p": {"electrons_per_atom": 1.6, "centre_eV": -4.73, "lower_mark_eV": -8.1, "upper_mark_eV": -0.7}, "P 3p": {"electrons_per_atom": 1.1, "centre_eV": -5.61, "lower_mark_eV": -8.9, "upper_mark_eV": -2.4}, "O 2p": {"electrons_per_atom": 5.0, "centre_eV": -3.38, "lower_mark_eV": -8.0, "upper_mark_eV": -0.8}}, "shares_within_0.3_eV_of_the_valence_band_top_percent": {"O 2p": 68, "As 4s": 16, "As 4p": 13, "the rest": 3}, "shares_within_0.3_eV_of_the_conduction_band_bottom_percent": {"As 4p": 67, "O 2p": 12, "P 3p": 2, "As 4s": 1, "the rest": 19}, "shares_of_the_highest_filled_state_percent": {"O 2p": 63, "As 4s": 18, "As 4p": 15, "the rest": 4}, "shares_of_the_lowest_empty_state_percent": {"As 4p": 68, "O 2p": 12, "P 3p": 3, "As 4s": 2, "the rest": 15}}, "structure": {"cell": {"a": 4.553, "b": 6.55, "c": 5.065, "beta": 92.39}, "sites": [["As", "2e", 0.2092, 0.25, 0.2105], ["P", "2e", 0.717, 0.25, 0.6139], ["O", "2e", 0.3774, 0.25, 0.5465], ["O", "2e", 0.8421, 0.25, 0.3291], ["O", "4f", 0.1958, 0.5627, 0.2279]], "relaxed_in": "r²SCAN+rVV10", "starting_structure": "a calculated one from the Open Quantum Materials Database"}, "ground_state": {"method": "r²SCAN+rVV10", "program": "our DFT code", "energy_above_hull_meV_per_atom": 23, "magnetic_order": "none"}, "notes_on_the_results": {"notes": ["The remaining notes are on the crystal's structure and ground state.", "The crystal lies 23 meV per atom above another structure of this formula, a measured one (COD 9009805) in space group Pnma."]}, "run_times": {"this_property": ["Our DFT code, r²SCAN+rVV10 single point with density of states (12 atoms, 120 k-points, 1,188-point k-mesh for the density of states): 20 s on 16 vCPUs (AMD EPYC)."]}}